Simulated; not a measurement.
{"formula": "NaCl3", "space_group": "Pnma", "property": "lattice thermal conductivity", "of": {"temperature_K": 300}, "method": {"name": "harmonic phonons by finite displacements in r²SCAN", "program": "Our DFT code for the forces and phonopy 4.13 for the interpolation, with our own scripts for the force constants and sums", "known_error": "In our tests of r²SCAN, 11 of 136 crystals with a measured structure had an imaginary mode, and in 7 crystals whose lowest mode was at 20i to 73i cm⁻¹, VASP's lay within 9 cm⁻¹ of it."}, "notes": ["The remaining notes are on the crystal's structure and ground state.", "DFT overbinds the Cl₃⁻ ion. In our test of the free ion, Cl⁻ and Cl₂ bind by 1.07 eV in CCSD(T), but by 1.50 in r²SCAN and 1.29 in HSE06. So a crystal that holds it can seem more stable than it is, by about that difference for each ion. In our tests on three salts of Br₃⁻ and I₃⁻, which are measured from the solid halogens, r²SCAN and HSE06 differed by under 0.1 eV, against 0.6 to 0.7 for those of F₃⁻.", "The gap of a halide in r²SCAN is typically 25 to 35% too narrow, by our tests."], "caution": "Some of these results are doubtful; see the notes after them.", "values": {"conductivity_W_per_m_K": null}, "structure": {"cell": {"a": 8.424, "b": 5.596, "c": 8.096}, "sites": [["Na", "4c", 0.1832, 0.25, 0.0594], ["Cl", "4c", 0.1219, 0.25, 0.552], ["Cl", "4c", 0.3592, 0.25, 0.363], ["Cl", "4c", 0.417, 0.25, 0.7919]], "relaxed_in": "r²SCAN", "starting_structure": "a calculated one from the Open Quantum Materials Database"}, "ground_state": {"method": "r²SCAN", "program": "our DFT code", "energy_above_hull_meV_per_atom": 72, "magnetic_order": "none"}, "notes_on_the_results": {"notes": ["No conductivity was calculated, since the Boltzmann equation needs every phonon to be real.", "There are imaginary modes at 6 of the 8 wavevectors that were calculated. The lowest calculated mode is 33i cm⁻¹ at Γ. It has 93% of its kinetic energy on Na, and moves the atoms mostly along b. Na moves furthest. So the crystal would distort at 0 K, unless zero-point motion prevents it. Heat can make such a structure stable, which harmonic phonons can't show.", "The remaining notes are on the crystal's structure and ground state.", "Another structure of this formula, one from OQMD in space group R-3m, lies 13 meV per atom below the crystal."]}, "run_times": {"this_property": ["Our DFT code, r²SCAN single point (16 atoms, 64 k-points): 16 s on 4 vCPUs (AMD EPYC).", "Our DFT code, r²SCAN single point, 65 runs: from 7 s (16 atoms, 64 k-points) to 26 s (32 atoms, 32 k-points) on 16 vCPUs, summing to 16 min.", "Our DFT code, r²SCAN DFPT permittivity and Born charges with their ground state (16 atoms, 54 k-points, further k-points of its own for the field's response): 12 s on 16 vCPUs (AMD EPYC).", "phonopy, phonon spectrum and thermal properties from given force constants (16 atoms): 3 s on 4 vCPUs (AMD EPYC).", "phonopy, phonon density of states from given force constants (16 atoms): 2 s on 4 vCPUs (AMD EPYC).", "Together these used 4.5 vCPU-hours."]}}